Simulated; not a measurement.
{"formula": "La3Pd2Sb4", "space_group": "C2/m", "property": "orbital make-up of the electronic states", "method": {"name": "r²SCAN+rVV10, with Löwdin's projections of the states", "program": "our DFT code", "known_error": "In our tests on 61 crystals, our DFT code and VASP agreed within 0.05 eV on a centre and 1 point on a share nine times in ten, but another choice of orbitals often changes a share by 10 to 60% of itself, and typically moves a centre by 0.1 eV, or by 0.3 for an early metal's d and 0.7 for a metal's p."}, "notes": ["Our DFT code projects the states on free atoms' orbitals, made orthogonal by Löwdin's method, and our own script averages over energy, so counts and shares are approximate.", "A shell's centre is the mean energy of the middle 80% of its filled states, over all its element's atoms, and its marks are the means around their 10% and 90% points. Its count includes its share of the bonds, so a formally empty shell has one too.", "Energies are from the Fermi level, and states are counted down to −12 eV, or −17 for La 5d, Sb 5s and Sb 5p. A shell may have gaps between its marks, so its centre is a mean and needn't be a level. Weight in a distant band can pull a mark far out, and the centre too.", "Densities of states are of both spins, and are converged to about 5%, except beside narrow peaks and in dips. Those at the Fermi level are averaged over about 0.1 eV, so beside a steep edge they take in its tail.", "The rest of the states lies in shells that aren't named, such as most elements' outer s, or in no orbital, as between the atoms. Most metals' empty p shells aren't projected on, so their neighbours' counts and shares take in part of that weight.", "The d shell of La is wide enough to take in part of the neighbours' states, so its weight in the filled states and at the Fermi level can be too high.", "The f shell of La is empty in the free atom, so its count is mixed in from other states, and its weight in the filled states and at the Fermi level depends much on the projection.", "These states are calculated without spin–orbit coupling, which would split Sb 5p."], "values": {"filled_shells": {"La 5d": {"electrons_per_atom": 2.1, "centre_eV": -2.55, "lower_mark_eV": null, "upper_mark_eV": -0.6}, "La 4f": {"electrons_per_atom": 0.2, "centre_eV": -1.66, "lower_mark_eV": -4.8, "upper_mark_eV": -0.2}, "Pd 4d": {"electrons_per_atom": 9.3, "centre_eV": -3.36, "lower_mark_eV": -4.7, "upper_mark_eV": -1.6}, "Sb 5s": {"electrons_per_atom": 1.5, "centre_eV": -9.57, "lower_mark_eV": -10.8, "upper_mark_eV": -6.1}, "Sb 5p": {"electrons_per_atom": 3.5, "centre_eV": -2.87, "lower_mark_eV": -4.9, "upper_mark_eV": -0.8}}, "states_at_the_fermi_level_per_eV_per_atom": 0.33, "mean_states_per_eV_per_atom_in_ranges_from_the_fermi_level": {"−1.5 to 0 eV": 0.54, "−0.3 to 0 eV": 0.36, "0 to 0.3 eV": 0.32, "0 to 1.5 eV": 0.59}, "shares_at_the_fermi_level_percent": {"Sb 5p": 41, "La 5d": 30, "Pd 4d": 13, "La 4f": 8, "Sb 5s": 2, "the rest": 6}, "states_at_the_fermi_level_per_eV_per_atom_of_its_element": {"La 5d": 0.3, "La 4f": 0.078, "Pd 4d": 0.18, "Sb 5s": 0.015, "Sb 5p": 0.3}}, "structure": {"cell": {"a": 11.702, "b": 4.697, "c": 9.246, "beta": 108.64}, "sites": [["La", "2a", 0, 0, 0], ["La", "4i", 0.3665, 0, 0.2923], ["Pd", "4i", 0.3118, 0, 0.5971], ["Sb", "4i", 0.0797, 0, 0.3992], ["Sb", "4i", 0.3036, 0, 0.8925]], "relaxed_in": "r²SCAN+rVV10", "starting_structure": "a calculated one from the Alexandria database"}, "ground_state": {"method": "r²SCAN+rVV10", "program": "our DFT code", "energy_above_hull_meV_per_atom": 99, "magnetic_order": "none"}, "notes_on_the_results": {"notes": ["Part of La 5d lies far down, among the s bands, which pull its lower mark down to −7.6 eV, so that isn't given as a value.", "Within 1.5 eV of the Fermi level the density of states, per eV and atom and averaged over about 0.1 eV, is highest (1.11) at the upper end of that range. Within 1.5 eV of the Fermi level it is lowest (0.27) at +0.40 eV."]}, "run_times": {"this_property": ["Our DFT code, r²SCAN+rVV10 single point with density of states (9 atoms, 256 k-points, 1,800-point k-mesh for the density of states): 66 s on 16 vCPUs (AMD EPYC)."]}}